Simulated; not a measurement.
{"formula": "Sr2YF8", "space_group": "P-1", "property": "band gap and magnetic moments under pressure", "method": {"name": "r²SCAN, from cells of slightly less and more volume with the shape and atoms relaxed, at 0 K", "program": "dft", "known_error": "In our tests of r²SCAN on nine mostly stiff crystals without moments, the gap's dE/d ln V was on average 1.0 eV from the measured one and its dE/dP 7 meV per GPa, though a soft crystal's error per GPa can be many times that, and those tests say nothing of a magnet's slopes."}, "notes": ["The remaining notes are on the crystal's structure and ground state.", "Where the moments lie on non-metals, the gap in r²SCAN can be far narrower than a hybrid functional's.", "r²SCAN can choose the wrong magnetic order, or give one to a crystal that really has none."], "caution": "Some of these results are doubtful; see the notes after them.", "structure": {"cell": {"a": 6.807, "b": 6.942, "c": 7.457, "alpha": 64.7, "beta": 82.29, "gamma": 71.5}, "sites": [["Sr", "2i", 0.0058, 0.6349, 0.6804], ["Sr", "2i", 0.4777, 0.7851, 0.3529], ["Y", "1a", 0, 0, 0], ["Y", "1e", 0.5, 0.5, 0], ["F", "2i", 0.0724, 0.9862, 0.2873], ["F", "2i", 0.1445, 0.6145, 0.0004], ["F", "2i", 0.1812, 0.2294, 0.814], ["F", "2i", 0.2234, 0.5234, 0.4263], ["F", "2i", 0.2986, 0.0649, 0.5147], ["F", "2i", 0.3633, 0.8211, 0.0409], ["F", "2i", 0.3734, 0.2035, 0.2293], ["F", "2i", 0.3848, 0.5773, 0.7049]], "relaxed_in": "r²SCAN", "starting_structure": "a calculated one from the Alexandria database"}, "values": {"gap_slope_with_pressure_meV_per_GPa": null, "gap_slope_with_log_volume_eV": null, "least_direct_gap_slope_with_log_volume_eV": 4.14, "log_moment_slope_with_log_volume": 0.13, "hydrostatic_bulk_modulus_GPa": 49.8}, "ground_state": {"method": "r²SCAN", "program": "dft", "energy_above_hull_meV_per_atom": 79, "band_gap_eV": 0.75, "magnetic_order": "antiferromagnetic", "kind_of_order_is_decided_in_this_method": false}, "notes_on_the_results": {"notes": ["With 2% less and more volume (steps of 0.02 in ln V), and the shape and atoms relaxed, in the same magnetic order, the pressure changes by +1.08 and −0.91 GPa, which is a bulk modulus of 49.8 GPa. Each 1% of volume changes a by 0.00%, b by 0.20% and c by 0.57%, and the angles too.", "The r²SCAN gap changes by −79 meV when squeezed and by +89 meV when stretched. Those make no single slope. The squeezed side alone gives a dE/d ln V of 3.93 eV and the stretched side 4.46, and neither counts as a result.", "The least direct gap changes by −80 meV when squeezed and by +86 meV when stretched, so its dE/d ln V is 4.14 eV and its dE/dP is −83.2 meV per GPa.", "The integral of the spin density's size, which is 0.10 μB per atom, changes by −0.29% when squeezed and by +0.23% when stretched, so d ln m/d ln V is 0.13.", "The remaining notes are on the crystal's structure and ground state.", "The crystal's relaxation began in space group C2/m with 11 atoms in the primitive cell, and didn't keep that symmetry.", "Against the structure on which the magnetic orders were first compared, the lowest one's relaxation strains the crystal by up to 4.1% and shifts atoms by up to 0.37 Å."]}, "run_times": {"this_property": ["r²SCAN relaxation in a fixed cell, 9 runs (44 atoms, 72 k-points, spin-polarised): from 3.0 min (5 steps) to 4.2 min (7 steps) on 16 vCPUs (AMD EPYC), summing to 33 min.", "r²SCAN single point with band energies, 3 runs (44 atoms, 72 k-points, bands at 56 k-points, spin-polarised): 1.7 to 2.1 min each on 16 vCPUs (AMD EPYC), summing to 5.5 min.", "Together these used 10 vCPU-hours."]}}